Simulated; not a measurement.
{"formula": "ZrCo3B2", "space_group": "R-3m", "property": "electric field gradients and quadrupole couplings", "method": {"name": "r²SCAN", "program": "dft", "known_error": "In our tests on 74 crystals, 83 quadrupole couplings of various elements lay typically 10% from the measured ones, and within 25% four times in five, though small ones can be far off."}, "notes": ["The gradients are for atoms at rest. Vzz is the tensor's principal value of largest size. A coupling is the size of eQVzz/h, for the isotope's tabulated quadrupole moment Q (Stone, IAEA, INDC(NDS)-0833, 2021). A site's number counts its element's sites in the structure's order.", "The remaining notes are on the crystal's structure and ground state.", "A measured crystal that otherwise matches it is reported with a distortion to a lower symmetry, which the calculated one lacks.", "r²SCAN puts the magnetic metals Cr, Fe and Co too low in energy beside many of their compounds, so one that has been made can seem unstable, most of all where that element is among its competing phases."], "values": {"sites": {"Zr1": {"Vzz_1e21_V_per_m2": 6.62, "asymmetry": 0.0, "isotope": "91Zr", "quadrupole_coupling_size_MHz": 28.2, "highest_NQR_line_MHz": 8.45}, "Zr2": {"Vzz_1e21_V_per_m2": 9.23, "asymmetry": 0.0, "isotope": "91Zr", "quadrupole_coupling_size_MHz": 39.3, "highest_NQR_line_MHz": 11.8}, "Co1": {"Vzz_1e21_V_per_m2": 1.9, "asymmetry": 0.1, "isotope": "59Co", "quadrupole_coupling_size_MHz": 19.3, "highest_NQR_line_MHz": 4.14}, "Co2": {"Vzz_1e21_V_per_m2": 2.6, "asymmetry": 0.06, "isotope": "59Co", "quadrupole_coupling_size_MHz": 26.4, "highest_NQR_line_MHz": 5.65}, "B": {"Vzz_1e21_V_per_m2": -0.71, "asymmetry": 0.53, "Vzz_axis": "at 41° to its shortest bond (to Co)", "isotope": "11B", "quadrupole_coupling_size_MHz": 0.696, "highest_NQR_line_MHz": 0.364}}}, "structure": {"cell": {"a": 8.343, "c": 8.998}, "sites": [["Zr", "3a", 0, 0, 0], ["Zr", "6c", 0, 0, 0.3298], ["Co", "9d", 0.5, 0, 0.5], ["Co", "18h", 0.1659, 0.8341, 0.5274], ["B", "18f", 0.3746, 0, 0]], "relaxed_in": "r²SCAN", "starting_structure": "a measured one from the Crystallography Open Database"}, "ground_state": {"method": "r²SCAN", "program": "dft", "energy_above_hull_meV_per_atom": 47, "magnetic_order": "none"}, "notes_on_the_results": {"notes": ["By Löwdin's projections, B's p orbital along the axis of Vzz holds 0.98 electrons, and the two across it 0.91 each on average. These counts move charge from anions to cations, so they compare only between sites with like neighbours, and to about 0.03 electron. In our tests an imbalance of under 0.2 electron followed the gradient poorly.", "At Zr1, Zr2, Co1 and Co2, a coarser mesh of k-points may change the gradient by up to a quarter, or by 0.04 × 10²¹ V/m² where it is small.", "The remaining notes are on the crystal's structure and ground state.", "The crystal's relaxation began in space group R-3 with 18 atoms in the primitive cell, and ended within 0.03 Å of the higher symmetry of space group R-3m."]}, "run_times": {"this_property": ["r²SCAN single point with electric field gradients, 2 runs (18 atoms): 12 s (540 k-points) and 23 s (11×11×11 k-mesh) on 16 vCPUs (AMD EPYC).", "r²SCAN single point (18 atoms, 540 k-points): 18 s on 16 vCPUs (AMD EPYC).", "Together these used 14 vCPU-minutes."]}}